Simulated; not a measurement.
{"film": "amorphous InGaZnO₄ (cooled at 270 K/ps)", "defect": "an oxygen vacancy", "method": "Plane-wave PAW DFT in VASP 6.6.1, with the potentials In_d, Ga_d_GW, Zn, O and H, at 450 eV, in a periodic amorphous cell of about 72 metal atoms, made self-consistent at the one k-point (¼, ¼, ¼). Each run begins with a rough one in PBEsol, which in a charged cell gives a BRMIX warning, as it starts from neutral atoms. Every run is a single point at a structure that r²SCAN relaxed in our DFT code, in a cell that a learned potential had quenched. A defect's structure is a minimum from a search about one site. It needn't be the lowest there, nor its charge the stable one. The cell has one defect for about 100 O, and a uniform background cancels any charge. Its O are matched to the perfect film's by the least movement, which also names any vacant site, and a distance from the defect is from the nearest of that site and its H. r²SCAN and LAK are meta-GGAs, and HSE06 is a screened hybrid. A shift is a core electron's binding energy, as XPS sees it, less its element's mean in the perfect cell. An initial-state shift has no hole, and is that of the depth of r²SCAN's 1s level, for the metals too. A shift with the hole comes from the cost in total energy of taking an electron from one atom's O 1s, In 3d, Ga 2p or Zn 2p shell and out of the cell, while the valence electrons relax, without spin, and the atoms and the other core electrons are held. That cost less the 1s level's depth is set against its mean over eight O, or two atoms of that metal, drawn at random from the perfect cell, and the difference is added to the initial-state shift. A defect's cell is aligned with the perfect one on the levels of the half of the atoms that lie furthest from the defect. The atoms described are any hydroxyl's O, the nearest metal to any H on metal and, where electrons are trapped, the nearby metal or pair of metals whose spheres gain most s electrons in r²SCAN. Beside an H, those must also match the metals that hold the electrons in our DFT code. If that leaves no O or no metal, the most changed one is added, which is that within 4 Å whose 1s level the defect moves most, up or down. In, Ga and Zn count as bonded to O within 2.65, 2.35 and 2.5 Å, and to H within 2.45, 2.2 and 2.25, and H to O within 1.3.", "film's_making": "The film is modelled by 8 cubic, periodic and stoichiometric cells of 168 atoms, with no surface and no hydrogen of their own. A learned potential cooled each from a melt, at 270 K/ps from 1,900 to 700 K, at no pressure. r²SCAN relaxed the cells to zero pressure, though a cube keeps a shear stress of about 1 GPa, and aged them: it put a vacancy (neutral, and +2) or a proton at each O, or a hydride beside each metal atom, relaxed, undid that and relaxed again, and kept any form that was over 0.04 eV lower with no O–O or metal–metal bond. A wider search can still find lower ones. A sputtered or ALD film isn't made so, and its structure may differ.", "known_errors": "An initial-state shift can have the wrong sign beside a defect: in our first 450 or so defects, r²SCAN's hole added 0.4 to 1.0 eV at a hydroxyl, and took 0.3 to 1.0 eV from a metal with trapped electrons, 0.2 ± 0.1 from a hydride's metal and 0.1 ± 0.2 from an O beside a vacancy. Beside a charged defect that was alone, with no free carriers, the shifts would be roughly 0.2 eV higher for each positive charge and lower for each negative one, which can be 100% of them, and that isn't added. The few drawn atoms leave the zero of the shifts with a hole unsure by about 0.04 eV, or 8% of a shift of 0.5 eV. In five defects' cells, a cutoff of 600 eV or four k-points moved r²SCAN's shifts by at most 0.01 eV, or 2% of their mean size. Between gases, such shifts were within about 5% of those of PySCF with all electrons, though each metal had only two or three gases. No larger cell was tried, and no second code has repeated a film.", "lab_check": "Against hydroxyls' measured O 1s shifts in eight crystalline hydroxides and oxyhydroxides, r²SCAN's were 14% (0.16 eV) off on average, mostly too small, which passes our bar of 25%. LAK's and HSE06's were 12% off. In amorphous InGaZnO₄, ZnGa₂O₄ and ZnAl₂O₄, seven separations of O 1s from a metal's line, less the same in that metal's own oxide, were 92% (0.23 eV) off in r²SCAN, which misses that bar, though the sources themselves scatter by 0.1 to 0.3 eV. The shifts of metal–metal bonds in GaSe and InSe had the right sign and were 33% too small, but are too few for a test. No shift at a vacancy or a hydride was checked.", "series": "XPS shifts: oxygen vacancies in amorphous InGaZnO₄ (cooled at 270 K/ps)", "cell": {"name": "cell 7, site 145", "atoms_with_no_defect": "In24 Ga24 Zn24 O96", "side_Å": 12.9, "film's_density_g/cm³": 5.75}, "charge": "+2", "metals_about_the_vacant_site_in_the_perfect_film": "In2GaZn", "atoms_within_4_Å_of_the_defect_or_described_below,_by_their_numbers_in_this_cell,_xyz_in_Å": "the vacant site: 0.00 0.00 0.00; In 6: 1.17 0.36 1.91; O 98: 0.10 1.93 1.24; Zn 63: 1.13 0.90 -2.01; O 157: 0.42 -0.86 -2.40; O 165: -0.26 2.29 -1.35; In 9: -2.15 2.02 -0.36; O 120: 1.37 -2.81 -0.14; O 89: -1.38 -2.54 -1.31; O 109: -3.12 0.20 -0.63; O 124: -0.37 0.24 3.25; Ga 26: 0.53 -2.72 -1.77; O 138: 2.52 -1.15 1.85; Ga 35: 0.44 3.32 0.12; O 74: 3.20 -0.66 -1.09; Ga 31: 2.94 -1.95 0.20; In 10: -2.60 -1.11 -2.18; O 113: -2.46 2.20 1.80; O 95: -1.01 -2.56 2.63; O 103: 2.93 1.92 -1.78", "about_this_form": ["The film doesn't go back once this defect is undone, so its changes include a lasting rearrangement."], "atoms": [{"line": "O 1s of atom 89", "is": "the most changed O within 4 Å", "neighbours_(and_how_many_O_each_metal_has)": "Ga at 1.98 Å (5 O), In at 2.07 Å (4 O), In at 2.08 Å (5 O)", "from_the_defect_Å": 3.18, "in_the_perfect_film": "Ga at 1.84 Å (4 O), In at 2.12 Å (4 O), In at 2.16 Å (5 O)", "moved_from_there_Å": 0.22, "initial-state_shift_in_r²SCAN_eV": 0.06, "of_which_the_change_from_the_perfect_film_eV": -0.41, "shift_with_the_hole_eV": {"r²SCAN": -0.05, "LAK": -0.02, "HSE06": -0.01}}, {"line": "In 3d of atom 6", "is": "the most changed metal within 4 Å", "neighbours": "O at 2.02, 2.03, 2.04 and 2.06 Å; nearest metal In at 3.14 Å", "from_the_defect_Å": 2.27, "in_the_perfect_film": "O at 2.05, 2.08, 2.09, 2.15 and 2.20 Å; nearest metal Zn at 3.18 Å", "moved_from_there_Å": 0.23, "initial-state_shift_in_r²SCAN_eV": 0.61, "of_which_the_change_from_the_perfect_film_eV": 0.57, "shift_with_the_hole_eV": {"r²SCAN": 0.63, "LAK": 0.59, "HSE06": 0.71}}], "other_atoms_within_4_Å": {"columns": "the atom (and its neighbours), its distance from the defect in Å, its initial-state shift in r²SCAN, and the change in that from the perfect film, in eV", "rows": ["O 98 (In2Ga, was In3Ga) 2.30 0.33 0.26", "Zn 63 (4 O, was 5 O) 2.47 0.86 0.45", "O 157 (Ga2Zn) 2.58 0.21 0.15", "O 165 (InGa2Zn) 2.67 1.00 0.40", "In 9 (5 O, was 6 O) 2.97 0.42 0.08", "O 120 (Ga2Zn) 3.13 0.07 -0.19", "O 109 (In2Ga) 3.19 0.42 -0.04", "O 124 (In2Ga) 3.28 0.22 0.41", "Ga 26 (5 O, was 4 O) 3.29 0.19 -0.04", "O 138 (In2Ga, was In2GaZn) 3.33 0.99 0.35", "Ga 35 (4 O) 3.35 0.13 0.04", "O 74 (Ga2Zn) 3.44 0.41 0.16", "Ga 31 (4 O) 3.53 0.07 -0.03", "In 10 (4 O) 3.57 -0.16 -0.21", "O 113 (In2Ga) 3.76 -0.22 0.15", "O 95 (InGaZn) 3.81 -0.08 -0.05", "O 103 (Ga2Zn2) 3.93 0.65 0.14"]}, "initial-state_shifts_in_r²SCAN_of_the_cell's_95_O": {"mean_change_from_the_perfect_film_of_the_12_within_4_Å_eV": 0.11, "greatest_eV": {"here": 1.0, "at_the_same_sites_in_the_perfect_film": 0.7}, "number_over_+0.8_eV": {"here": 2, "at_the_same_sites_in_the_perfect_film": 0}}, "rough_addition_to_the_shifts_beside_the_defect_if_it_were_alone,_with_no_background_or_free_carriers,_as_a_point_charge_in_the_film's_calculated_static_permittivity_eV": 0.42, "mean_seconds_for_one_hole_on_16_vCPUs,_with_the_last_two_starting_from_r²SCAN's_orbitals": {"the start in PBEsol": 318, "r²SCAN": 512, "LAK": 700, "HSE06": 3366}, "run_times": ["r²SCAN ground state, with core levels and field gradients, in VASP, 2 runs (167 to 168 atoms): 560 to 680 s each on 16 vCPUs (AMD EPYC, Intel Xeon).", "single points with a core hole in r²SCAN, then LAK, then HSE06, in VASP, 2 runs (167 atoms): 4,793 to 5,002 s each on 16 vCPUs (AMD EPYC).", "LAK ground state, with core levels and field gradients, in VASP (167 atoms): 696 s on 16 vCPUs (Intel Xeon).", "HSE06 ground state, with core levels and field gradients, in VASP (167 atoms): 3,135 s on 16 vCPUs (AMD EPYC)."]}